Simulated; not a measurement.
{"formula": "Nb5Ge3", "space_group": "I4/mcm", "property": "relaxed structure and ground state", "method": {"name": "vdW-DF-cx", "program": "VASP 6.6.1", "in_general": "The crystal is relaxed with density functional theory in VASP, a plane-wave PAW code, using vdW-DF-cx, a nonlocal van der Waals functional, with spin. DFT starts from a learned potential's guess (PET-MAD or PET-OMat) where that lies near the starting structure, and from the starting structure too where the guess goes far. A few collinear magnetic orders are tried wherever a moment survives, and the relaxation keeps the starting symmetry unless such an order lowers it. All this is at 0 K, for perfectly ordered crystals, without zero-point energy, spin–orbit coupling or a Hubbard U. VASP gives the energies, forces and stresses, and our own optimiser moves the atoms and the cell, with the stress corrected for the finite cutoff."}, "values": {"volume_Å3_per_atom": 16.38, "density_g_per_cm3": 8.65, "formation_energy_eV_per_atom": -0.538, "band_gap_eV": 0.0, "magnetic_order": "none"}, "structure": {"cell": {"a": 10.133, "c": 5.106}, "sites": [["Nb", "4b", 0, 0.5, 0.25], ["Nb", "16k", 0.0762, 0.2225, 0], ["Ge", "4a", 0, 0, 0.25], ["Ge", "8h", 0.1655, 0.6655, 0]], "relaxed_in": "vdW-DF-cx", "starting_structure": "a calculated one from the Materials Project", "before_relaxation": {"space_group": "I4/mcm", "cell": {"a": 10.213, "c": 5.162}, "sites": [["Nb", "4b", 0, 0.5, 0.25], ["Nb", "16k", 0.0757, 0.2223, 0], ["Ge", "4a", 0, 0, 0.25], ["Ge", "8h", 0.1652, 0.6652, 0]]}}, "notes_on_the_results": {"notes": ["Relaxed Nb₅Ge₃: space group I4/mcm, 16 atoms in the primitive cell, 16.38 Å³ per atom, 8.65 g/cm³", "Neighbours: Nb1 has 10 Nb (2 at 2.55 and 8 at 3.18 Å) and 4 Ge at 2.69 Å. Nb2 has 6 Ge (1 at 2.68, 3 at 2.70 and 2 at 2.94 Å) and 9 Nb at 2.89 to 3.37 Å. Ge1 has 2 Ge at 2.55 Å and 8 Nb at 2.70 Å. Ge2 has 10 Nb at 2.68 to 2.94 Å.", "Formation energy: −0.538 eV per atom, from bcc Nb (space group Im-3m) and Ge (space group Fd-3m).", "Magnetism: no moments. No lower state came from starting with parallel spins.", "Band gap (vdW-DF-cx): none, so it is a metal. The density of states at the Fermi level, averaged over about 0.1 eV, is 0.48 per eV per atom."]}, "run_times": {"this_calculation": ["VASP, vdW-DF-cx single point, 4 runs (16 atoms): from 50 s (24 k-points, spin-polarised, light settings) to 2.3 min (180 k-points) on 32 vCPUs (AMD EPYC), summing to 6.5 min.", "The learned potential PET-OMat, finite-difference Hessian to precondition DFT's relaxation, 2 runs (16 atoms): 10 to 11 s each on 4 vCPUs (AMD EPYC).", "VASP, vdW-DF-cx relaxation, 2 runs (16 atoms): 5.6 min (180 k-points, 3 steps) and 7.5 min (81 k-points, 4 steps) on 32 vCPUs (AMD EPYC).", "VASP, vdW-DF-cx single point with band energies (16 atoms, 160 k-points, bands at 82 k-points): 3.7 min on 32 vCPUs (AMD EPYC).", "Together these used 12 vCPU-hours."]}}